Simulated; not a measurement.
{"formula": "Zr3Ni8In", "space_group": "R3m", "property": "relaxed structure and formation energy", "method": {"name": "r²SCAN", "program": "dft", "known_error": "On magnetic metals in our tests, it missed measured formation enthalpies by 0.08 eV per atom and volumes by 2% on average. Its competing phases and elements may have used any of our builds. Put on one zero, their energies agreed within 0.13 meV per atom in nine of ten, but about one magnetic run in fifty ended in another state."}, "notes": ["A learned potential took the relaxation's first steps, and DFT finished it. No distortion of lower symmetry was looked for, except any that an order of spins or orbitals brings, so the crystal may be unstable against one.", "The hull is built from a list of measured and predicted phases of these elements, in the same method. Most of those were relaxed by a learned potential and then loosely by DFT, which in a few left the potential's cell as it was.", "In our tests the cohesive energies of 22 transition metals missed by 0.4 eV per atom on average, and a compound carries its elements' errors in proportion.", "The states at the Fermi level are averaged over about 0.1 eV.", "A label such as Zr1 counts that element's sites, in the structure's order.", "The formation energy is relative to ω-Zr (lower in r²SCAN than its usual form), ferromagnetic fcc Ni and tetragonal In.", "Our list of phases has no other structure of this formula, so none was compared."], "caution": "Some of these results are doubtful; see the notes after them.", "values": {"formation_energy_eV_per_atom": -0.409, "energy_above_hull_meV_per_atom": 32, "cohesive_energy_eV_per_atom": 5.13, "band_gap_eV": 0.0, "states_at_fermi_level_per_eV_per_atom": 0.69, "unenhanced_sommerfeld_coefficient_mJ_per_K2_per_mol_of_atoms": 1.62, "density_g_per_cm3": 8.71, "volume_Å3_per_atom": 13.64, "magnetic_order": "ferromagnetic", "kind_of_order_is_decided_in_this_method": false, "net_moment_μB_per_formula_unit": 0.55, "dimensions_of_bonding": 3, "is_polar": true, "nearest_neighbours_Å": {"Ni–Ni": 2.41, "Zr–Ni": 2.78, "Ni–In": 2.83}, "neighbours": {"Zr1": "12 Ni (3 at 2.81, 3 at 2.84 and 6 at 2.93 Å), 3 In at 2.93 Å and 1 Zr at 3.02 Å", "Zr2": "12 Ni (6 at 2.80, 3 at 2.87 and 3 at 2.89 Å) and 4 Zr (1 at 3.02 and 3 at 3.05 Å)", "Zr3": "12 Ni (6 at 2.78, 3 at 2.88 and 3 at 2.92 Å), 1 In at 2.96 Å and 3 Zr at 3.05 Å", "Ni1": "6 Ni (3 at 2.45 and 3 at 2.47 Å), 3 In at 2.84 Å and 3 Zr at 2.84 Å [icosahedron]", "Ni2": "6 Ni (3 at 2.41 and 3 at 2.42 Å) and 6 Zr (3 at 2.87 and 3 at 2.88 Å) [icosahedron]", "Ni3": "6 Ni (3 at 2.41, 2 at 2.45 and 1 at 2.47 Å), 5 Zr (2 at 2.80, 1 at 2.92 and 2 at 2.93 Å) and 1 In at 2.83 Å [icosahedron]", "Ni4": "6 Ni at 2.41 to 2.46 Å, 4 Zr (2 at 2.78, 1 at 2.81 and 1 at 2.89 Å) and 2 In at 2.92 Å [icosahedron]", "In": "12 Ni (3 at 2.83, 3 at 2.84 and 6 at 2.92 Å) and 4 Zr (3 at 2.93 and 1 at 2.96 Å)"}, "lowest_mixture_of_other_formulas": [{"formula": "ZrNi3", "space_group": "P6_3/mmc", "share_of_atoms": 0.533, "formation_energy_eV_per_atom": -0.441, "structure_is_from": "the Materials Project"}, {"formula": "ZrNi4In", "space_group": "F-43m", "share_of_atoms": 0.3, "formation_energy_eV_per_atom": -0.382, "structure_is_from": "the Materials Project"}, {"formula": "Zr2Ni2In", "space_group": "P4/mbm", "share_of_atoms": 0.167, "formation_energy_eV_per_atom": -0.546, "structure_is_from": "the Materials Project"}], "energy_above_that_mixture_meV_per_atom": 32}, "structure": {"cell": {"a": 4.869, "c": 23.914}, "sites": [["Zr", "3a", 0, 0, 0], ["Zr", "3a", 0, 0, 0.1261], ["Zr", "3a", 0, 0, 0.5087], ["Ni", "3a", 0, 0, 0.3161], ["Ni", "3a", 0, 0, 0.8166], ["Ni", "9b", 0.1653, 0.8347, 0.4016], ["Ni", "9b", 0.1683, 0.8317, 0.8986], ["In", "3a", 0, 0, 0.6326]], "relaxed_in": "r²SCAN", "before_relaxation": {"source": "a calculated one from the Alexandria database", "space_group": "R3m", "cell": {"a": 4.916, "c": 24.177}, "sites": [["Zr", "3a", 0, 0, 0], ["Zr", "3a", 0, 0, 0.1259], ["Zr", "3a", 0, 0, 0.5083], ["Ni", "3a", 0, 0, 0.316], ["Ni", "3a", 0, 0, 0.8162], ["Ni", "9b", 0.1652, 0.8348, 0.4014], ["Ni", "9b", 0.1681, 0.8319, 0.8982], ["In", "3a", 0, 0, 0.6322]]}}, "notes_on_the_results": {"notes": ["The magnetic order is undecided, since the lowest states are too close to rank with confidence. DFT often gives a metal weak moments that the real one lacks, so this one's may not be real."]}, "run_times": {"relaxation_and_ground_state": ["The learned potential PET-OMat, first guess at the structure, which DFT may not use (12 atoms): 10 s on 4 vCPUs (AMD EPYC).", "r²SCAN single point, 10 runs (12 atoms): from 17 s (196 k-points, light settings) to 46 s (196 k-points, spin-polarised, light settings) on 4 vCPUs (Intel Xeon), summing to 6.2 min.", "r²SCAN single point, 2 runs (12 atoms, spin-polarised): 22 s (500 k-points) and 25 s (196 k-points, light settings) on 16 vCPUs.", "r²SCAN relaxation (12 atoms, 256 k-points, spin-polarised, 4 steps): 13 s on 16 vCPUs (AMD EPYC).", "r²SCAN single point with band energies (12 atoms, 500 k-points, bands at 154 k-points, spin-polarised): 84 s on 16 vCPUs (Intel Xeon).", "Together these used 64 vCPU-minutes."]}}